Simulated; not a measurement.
{"formula": "Sc3CoGa3Sn2", "space_group": "P-62m", "property": "plasma frequency and Fermi velocity", "method": {"name": "r²SCAN", "program": "The DFT code and BoltzTraP2 26.3.1", "known_error": "In our tests on 28 metals, its plasma frequencies missed the measured ones by 13% in the median and were mostly too high, most of all in the magnets Fe and FeSn, at 1.7 and 2.6 times the measured."}, "notes": ["BoltzTraP2 interpolated the bands from 126 irreducible k-points. The sums over the Fermi surface are at 300 K, without spin–orbit coupling. The plasma frequency is Drude's, unscreened. All electrons are taken to have one mean free path λ, which isn't calculated. Correlations that make electrons heavier are left out.", "The remaining notes are on the crystal's structure and ground state.", "r²SCAN puts the magnetic metals Cr, Fe and Co too low in energy beside many of their compounds, so one that has been made can seem unstable, most of all where that element is among its competing phases."], "values": {"plasma_frequency_eV": 3.0, "rms_fermi_velocity_1e5_m_per_s": 4.4, "resistivity_times_mean_free_path_1e-16_ohm_m2": 25.5, "lowest_plasma_frequency_eV": 2.86, "highest_plasma_frequency_eV": 3.08, "resistivity_times_mean_free_path_along_best_axis_1e-16_ohm_m2": 25.4, "resistivity_times_mean_free_path_along_worst_axis_1e-16_ohm_m2": 25.5}, "structure": {"cell": {"a": 6.982, "c": 4.046}, "sites": [["Sc", "3f", 0.3694, 0, 0], ["Co", "1a", 0, 0, 0], ["Ga", "3g", 0.7782, 0, 0.5], ["Sn", "2d", "1/3", "2/3", 0.5]], "relaxed_in": "r²SCAN", "starting_structure": "a calculated one from the Alexandria database"}, "ground_state": {"method": "r²SCAN", "program": "dft", "energy_above_hull_meV_per_atom": 38, "magnetic_order": "none"}, "notes_on_the_results": {"notes": ["The plasma frequency is 3.08 eV in the ab plane and 2.86 along c, with a root mean square of 3.00. On their own k-mesh, these sums have 0.34 states per eV and atom at the Fermi level.", "The resistivity times λ is 25.5 × 10⁻¹⁶ Ω m² in the ab plane and 25.4 along c, with a harmonic mean of 25.5."]}, "run_times": {"this_property": ["r²SCAN single point with band energies (9 atoms, 360 k-points, bands at 56 k-points): 22 s on 4 vCPUs (AMD EPYC).", "r²SCAN single point with band energies, 2 runs (9 atoms, 360 k-points): 12 s (bands at 126 k-points) and 23 s (bands at 320 k-points) on 16 vCPUs (AMD EPYC).", "BoltzTraP2, band interpolation and Boltzmann transport, 2 runs (9 atoms, 4 bands): 3 s (56 irreducible k-points) and 3 s (126 irreducible k-points) on 4 vCPUs (Intel Xeon).", "Together these used 11 vCPU-minutes."]}}